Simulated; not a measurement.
{"formula": "BaSc2O(BO3)2", "space_group": "R32", "property": "phonon spectrum", "method": {"name": "harmonic phonons by finite displacements in r²SCAN", "program": "Our DFT code for the forces and phonopy 4.13 for the interpolation, with our own scripts for the force constants and sums", "known_error": "In our tests of r²SCAN, 11 of 136 crystals with a measured structure had an imaginary mode, and in 7 crystals whose lowest mode was at 20i to 73i cm⁻¹, VASP's lay within 9 cm⁻¹ of it."}, "notes": ["The force constants are from frozen waves at 4 distinct wavevectors, on a superlattice that is at least 10 Å across.", "The LO–TO splitting is from Born charges and ε∞ found by perturbation theory in our DFT code with r²SCAN.", "The optical frequencies at Γ are without the shift of the longitudinal modes.", "The zone's boundary is listed only where a wave doubles the cell.", "The dispersion's lines are in the reciprocal axes of the conventional cell, and run from Γ up to the wave that doubles the primitive cell. A point with * is interpolated, which is least sure for the lowest branches, and can make a real mode imaginary. At ζ = 0 the longitudinal modes have their shift for that direction.", "A negative frequency is an imaginary one.", "Wavevectors q are in the reciprocal axes of the conventional cell.", "The remaining notes are on the crystal's structure and ground state.", "The gap in r²SCAN is typically 20 to 30% too narrow, by our tests."], "caution": "Some of these results are doubtful; see the notes after them.", "structure": {"cell": {"a": 5.264, "c": 26.595}, "sites": [["Ba", "3a", 0, 0, 0], ["Sc", "6c", 0, 0, 0.4289], ["B", "6c", 0, 0, 0.27], ["O", "3b", 0, 0, 0.5], ["O", "18f", 0.0475, 0.441, 0.9379]], "relaxed_in": "r²SCAN", "starting_structure": "a calculated one from the Open Quantum Materials Database"}, "values": {"has_imaginary_modes": true, "most_imaginary_frequency_cm-1": -35, "most_imaginary_at": "q = (0, 1/2, 1)", "highest_frequency_cm-1": 1357, "optical_frequencies_at_gamma_cm-1": [29, 29, 103, 103, 104, 104, 108, 142, 174, 188, 188, 214, 214, 295, 349, 390, 390, 395, 395, 489, 639, 639, 642, 642, 723, 743, 838, 1001, 1003, 1232, 1232, 1240, 1240], "highest_longitudinal_frequency_at_gamma_cm-1": 1357, "frequencies_at_zone_boundary_cm-1": {"q = (0, 1/2, 1)": [-35, 44, 50, 80, 83, 99, 104, 140, 148, 154, 160, 183, 209, 214, 232, 240, 316, 356, 372, 374, 384, 398, 469, 633, 643, 648, 671, 729, 731, 791, 1000, 1001, 1237, 1250, 1314, 1345], "q = (1/2, 0, 1/2)": [-30, -4, 57, 77, 94, 109, 115, 117, 132, 150, 180, 191, 197, 217, 227, 249, 307, 367, 367, 377, 380, 396, 468, 636, 643, 653, 664, 729, 731, 790, 1000, 1001, 1237, 1250, 1325, 1336], "q = (0, 0, 3/2)": [9, 9, 51, 51, 89, 89, 98, 109, 119, 119, 125, 168, 169, 169, 224, 224, 296, 389, 389, 396, 396, 397, 493, 639, 639, 642, 642, 738, 748, 932, 1002, 1005, 1232, 1232, 1240, 1240]}, "dispersion_cm-1": {"(ζ, 0, 0)": {"ζ = 0": [0, 0, 0, 29, 29, 103, 103, 104, 108, 120, 142, 174, 188, 191, 214, 216, 295, 349, 390, 395, 395, 460, 489, 639, 640, 642, 657, 723, 743, 838, 1001, 1003, 1232, 1240, 1240, 1357], "ζ = 3/4*": [37, 50, 58, 70, 86, 92, 101, 116, 127, 138, 149, 173, 190, 196, 226, 238, 294, 363, 378, 388, 396, 415, 475, 637, 641, 647, 660, 732, 736, 824, 995, 1002, 1235, 1245, 1293, 1323], "ζ = 3/2": [-35, 44, 50, 80, 83, 99, 104, 140, 148, 154, 160, 183, 209, 214, 232, 240, 316, 356, 372, 374, 384, 398, 469, 633, 643, 648, 671, 729, 731, 791, 1000, 1001, 1237, 1250, 1314, 1345]}, "(ζ, ζ, 0)": {"ζ = 0": [0, 0, 0, 29, 29, 103, 103, 104, 108, 120, 142, 174, 188, 191, 214, 216, 295, 349, 390, 395, 395, 460, 489, 639, 640, 642, 657, 723, 743, 838, 1001, 1003, 1232, 1240, 1240, 1357], "ζ = 1/3*": [32, 44, 50, 82, 83, 105, 127, 127, 160, 174, 183, 183, 199, 200, 231, 242, 291, 359, 371, 384, 389, 390, 458, 639, 640, 660, 660, 730, 730, 785, 1001, 1001, 1257, 1279, 1302, 1321], "ζ = 1/2": [-35, 44, 50, 80, 83, 99, 104, 140, 148, 154, 160, 183, 209, 214, 232, 240, 316, 356, 372, 374, 384, 398, 469, 633, 643, 648, 671, 729, 731, 791, 1000, 1001, 1237, 1250, 1314, 1345]}, "(0, 0, ζ)": {"ζ = 0": [0, 0, 0, 29, 29, 103, 103, 104, 104, 124, 142, 178, 188, 188, 214, 214, 295, 390, 390, 395, 395, 398, 489, 639, 639, 642, 642, 743, 743, 932, 1003, 1004, 1232, 1232, 1240, 1240], "ζ = 3/4*": [8, 11, 29, 53, 55, 83, 99, 109, 124, 124, 134, 164, 172, 193, 211, 225, 296, 389, 390, 394, 396, 398, 491, 639, 639, 642, 642, 740, 747, 932, 1002, 1005, 1231, 1232, 1240, 1240], "ζ = 3/2": [9, 9, 51, 51, 89, 89, 98, 109, 119, 119, 125, 168, 169, 169, 224, 224, 296, 389, 389, 396, 396, 397, 493, 639, 639, 642, 642, 738, 748, 932, 1002, 1005, 1232, 1232, 1240, 1240]}}, "density_of_states": {"bin_width_cm-1": 100, "percent_of_modes": [15, 20, 10, 13, 5, 0, 11, 7, 1, 2, 3, 0, 7, 4], "percent_imaginary": 0.6}, "mean_frequency_cm-1": null, "zero_point_energy_meV_per_atom": null, "vibrational_entropy_J_per_K_mol_atoms": null, "isochoric_heat_capacity_J_per_K_mol_atoms": null}, "ground_state": {"method": "r²SCAN", "program": "our DFT code", "energy_above_hull_meV_per_atom": 137, "magnetic_order": "none"}, "notes_on_the_results": {"notes": ["There are imaginary modes at 2 of the 4 wavevectors that were calculated. The lowest calculated mode is 35i cm⁻¹ at q = (0, 1/2, 1). It has 43% of its kinetic energy on O, 43% on Ba and 12% on Sc, and moves the atoms mostly perpendicular to c. O moves furthest. So the crystal would distort at 0 K, unless zero-point motion prevents it. Heat can make such a structure stable, which harmonic phonons can't show.", "The sums over the modes don't count as values, since they need every mode to be real. With every imaginary mode, which is 0.6% of all, taken as a real one of the same size, the sums over the zone give a mean frequency of 466 cm⁻¹, a zero-point energy of 86.6 meV per atom, and at 298 K an entropy of 21.7 and a heat capacity of 16.9 J/(K·mol of atoms). The lowest gap in the spectrum runs from 249 to 291 cm⁻¹."]}, "run_times": {"this_property": ["Our DFT code, r²SCAN single point (12 atoms, 128 k-points): 15 s on 4 vCPUs (Intel Xeon).", "Our DFT code, r²SCAN single point, 58 runs: from 6 s (12 atoms, 128 k-points) to 29 s (24 atoms, 64 k-points) on 16 vCPUs, summing to 13 min.", "Our DFT code, r²SCAN DFPT permittivity and Born charges with their ground state (12 atoms, 49 k-points, further k-points of its own for the field's response): 13 s on 16 vCPUs (AMD EPYC).", "phonopy, phonon spectrum and thermal properties from given force constants (12 atoms): 8 s on 4 vCPUs (Intel Xeon).", "phonopy, phonon density of states from given force constants (12 atoms): 3 s on 4 vCPUs (AMD EPYC).", "phonopy, phonon dispersion from given force constants (12 atoms): 2 s on 4 vCPUs (Intel Xeon).", "Together these used 3.5 vCPU-hours."]}}